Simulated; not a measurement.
{"material": "amorphous SiO₂/largely crystalline HfO₂ with an oxide layer of 50% Hg and 50% Sc", "family": "dipole layers between amorphous silica and largely crystalline hafnia", "design": {"dopant": "Sc", "codopant": "Hg", "share": 50}, "added_cations_1e14_per_cm2": {"Hg": 3.63, "Sc": 3.63}, "method": "Learned potentials made this structure. NEP89 quenched the two films, and PET-MAD relaxed them, and then, with every mass set to 25 u, melted the middle of the stack at 5000 K, held it at 3200 K for 4.5 ps, cooled it to 1400 K in 9 ps and then to 100 K, and relaxed it. r²SCAN at 500 eV (PAW, Γ point, dipole correction) then relaxed it for up to 12 steps, towards 0.12 eV/Å. Atoms tagged 0 stayed where the potentials put them, and those tagged 2 moved as one body. The undoped stacks' and crystalline oxides' values were calculated beforehand in the DFT code, with the same PAW files. A threshold shift is the vacuum step of a blank, which is the same stack with a layer of HfO₂, less this stack's.", "check_against_measurements": "This method missed its check: for six elements, differences between mean shifts were 0.32 V off, where 0.25 was allowed and predicting no change gives 0.44. That supports a large change's direction, and not its size. The other quantities are unchecked. No measured shift was compared for Hg. Measured with Sc alone, in other stacks: −0.05 V for a whole film of its oxide, with fixed charge taken out (Adachi et al., ECS Transactions 11(4), 157, 2007).", "limits": "There is no silicon channel, gate metal or fixed charge, and the layer was put at the interface by hand. The potentials have no explicit long-range electrostatics. PET-MAD's energies favour large dipoles more than r²SCAN's do, so it probably exaggerates differences between layers. The slab's free faces can set its gap. The melt's height is fixed by an assumed volume for each oxide, which the added thickness mostly repeats.", "note": "This is one small glass. Its step scatters from glass to glass by 0.6 to 1.2 V, depending on the layer, so only the mean of many is a prediction. A state's shares are as the DFT code divides it among the atoms, and another division would give other shares.", "zero_of_the_shifts": "The blank only adds HfO₂ to HfO₂, which should shift nothing, yet its vacuum step lies 0.26 ± 0.05 V from that of the stack with no layer, for an unknown cause. So the zero of these shifts is unsure by about that much, and those from the blank were mostly more negative than the measured ones.", "r2SCAN": {"vacuum_step_hafnia_less_silica_eV": -2.064, "slab_gap_eV": 1.384, "highest_filled_state_shares": {"O": 0.94, "Si": 0.04, "Hf": 0.0, "Sc": 0.01, "Hg": 0.0}, "lowest_empty_state_shares": {"O": 0.44, "Si": 0.01, "Hf": 0.03, "Sc": 0.0, "Hg": 0.51}, "threshold_shift_V": 1.066, "largest_force_left_eV_per_angstrom": 0.658, "dopants": {"Hg": {"effective_coordination_number": 2.81, "oxygen_bond_angstrom": 2.141, "share_of_its_oxygens_on_Si": 0.5, "share_of_its_oxygens_on_Hf": 0.67}, "Sc": {"effective_coordination_number": 4.82, "oxygen_bond_angstrom": 2.066, "share_of_its_oxygens_on_Si": 0.72, "share_of_its_oxygens_on_Hf": 0.33}}, "Si_O_Si_bridges": 40, "oxygens_on_one_Si": 17, "O_O_bonds": 0}, "structure_from_the_learned_potentials": {"cell_angstrom": [10.5, 10.5, 29.0], "elements": "O O Si Si Si Si O Si O O O Si O O O O O O O O Si Si Si Si O O O O O O O Si O O O O O O Si O Si O O O Si Si Si Si O O Si Si Si O O O Si O O O O O O Si Si Si O O O O O O Hf O O O Hf O Hf O O Hf Hf O Hf O O O O Hf O Hf Hf O O O O O O O O O O O O O O O O Hf O O Hf Hf O Hf O O O O Hf Hf Hf O Hf Hf Hf Hf O O O O O O Hf O O O O Hf Hf O O Hf O Sc O Hg O Sc Hg O O O Hg Hg O Sc Sc O O O", "tags": "010000111110011101010010010000100010011011011011111011111011000100110000112111222221222122211122112221212111111212222112121212211211222112112121111111111111111111", "positions_angstrom": [[1.488, 1.186, 6.998], [3.551, 1.321, 10.144], [5.208, 3.607, 6.342], [2.001, 6.512, 8.563], [0.108, 1.765, 7.693], [2.524, 10.424, 6.772], [0.165, 5.885, 11.42], [6.605, 2.695, 14.74], [6.661, 1.034, 14.706], [8.193, 6.522, 14.885], [8.257, 4.613, 11.836], [10.142, 4.735, 7.993], [2.964, 9.984, 8.291], [7.108, 0.353, 10.56], [4.632, 9.505, 10.217], [2.162, 9.38, 14.468], [0.076, 7.246, 5.199], [10.158, 9.024, 13.38], [6.92, 10.474, 6.211], [4.341, 0.885, 12.804], [5.449, 0.636, 6.545], [6.545, 5.991, 6.484], [4.388, 5.74, 11.49], [3.738, 6.014, 6.207], [5.057, 3.62, 7.959], [6.716, 4.107, 10.068], [7.717, 6.801, 5.728], [5.443, 2.107, 5.866], [2.614, 6.814, 5.375], [1.752, 9.341, 5.841], [2.125, 7.099, 10.032], [5.653, 4.68, 9.022], [9.348, 0.839, 7.184], [1.266, 7.563, 7.567], [6.928, 8.267, 10.543], [9.539, 5.99, 7.172], [3.376, 6.123, 7.792], [4.665, 7.316, 11.613], [9.82, 10.096, 12.18], [9.103, 8.836, 6.314], [5.521, 8.632, 11.275], [0.289, 1.714, 9.254], [10.342, 3.314, 7.212], [0.083, 3.361, 11.736], [6.694, 3.934, 11.747], [9.23, 7.217, 6.128], [4.08, 1.963, 11.631], [2.994, 8.368, 18.434], [4.444, 5.252, 9.944], [9.408, 4.48, 9.454], [9.674, 4.601, 11.076], [4.172, 0.146, 9.17], [1.651, 6.539, 11.485], [8.601, 0.474, 12.779], [9.317, 9.399, 10.776], [1.735, 7.806, 12.452], [1.068, 8.344, 13.819], [7.96, 9.428, 8.408], [5.58, 2.524, 11.418], [7.039, 3.003, 13.194], [6.523, 4.466, 5.916], [3.907, 4.44, 5.78], [3.986, 0.092, 6.025], [7.858, 9.532, 10.039], [1.427, 7.761, 5.95], [8.323, 10.082, 6.982], [5.546, 4.98, 12.321], [2.84, 5.529, 11.992], [5.176, 6.732, 6.017], [1.083, 5.178, 8.603], [6.45, 5.825, 8.135], [5.37, 0.556, 8.164], [7.437, 1.487, 19.658], [4.0, 9.652, 18.695], [7.513, 4.283, 21.979], [1.847, 8.194, 19.568], [8.976, 9.408, 18.322], [9.282, 5.547, 20.179], [7.514, 8.064, 23.358], [0.519, 6.817, 21.776], [4.014, 4.289, 21.988], [5.764, 5.4, 22.262], [4.012, 8.067, 23.364], [9.242, 0.559, 20.058], [5.764, 0.156, 22.27], [0.514, 4.288, 21.988], [9.264, 1.518, 23.75], [2.035, 3.405, 15.482], [2.263, 1.523, 23.758], [4.013, 2.819, 23.382], [5.764, 1.52, 23.748], [1.231, 4.101, 17.218], [7.628, 6.652, 19.537], [3.36, 0.852, 15.561], [2.264, 9.215, 23.795], [2.264, 3.968, 23.801], [5.876, 5.655, 20.032], [0.693, 6.0, 17.779], [9.26, 3.963, 23.8], [0.517, 9.542, 21.978], [4.006, 1.57, 21.795], [7.053, 8.385, 18.574], [2.262, 6.773, 23.741], [4.229, 3.212, 19.554], [7.512, 1.565, 21.793], [7.494, 3.24, 18.938], [8.171, 5.841, 17.709], [9.374, 8.482, 16.681], [7.598, 0.391, 17.96], [3.85, 2.584, 16.485], [2.236, 8.746, 17.047], [4.002, 6.818, 21.778], [9.762, 6.625, 16.034], [0.516, 8.065, 23.363], [5.766, 9.211, 23.79], [2.264, 0.161, 22.276], [7.514, 9.538, 21.972], [9.404, 7.995, 19.634], [5.004, 1.404, 17.674], [4.012, 9.542, 21.978], [0.541, 6.711, 19.674], [0.514, 2.818, 23.382], [3.975, 1.308, 19.497], [9.265, 6.768, 23.73], [0.59, 1.382, 19.365], [9.264, 5.399, 22.262], [2.263, 5.405, 22.267], [3.981, 5.211, 19.284], [5.768, 0.507, 20.14], [5.767, 3.965, 23.801], [3.28, 4.405, 17.477], [2.205, 0.601, 20.198], [5.762, 6.771, 23.728], [0.516, 1.57, 21.795], [7.514, 2.816, 23.378], [0.259, 10.482, 18.05], [10.083, 4.513, 16.089], [9.262, 9.208, 23.788], [5.362, 9.213, 15.818], [8.567, 3.934, 17.424], [9.265, 0.155, 22.271], [0.735, 7.105, 14.807], [7.512, 6.812, 21.774], [1.672, 0.029, 16.361], [2.79, 2.841, 11.925], [4.183, 10.003, 14.238], [7.65, 3.174, 15.876], [3.902, 6.428, 15.257], [3.892, 7.016, 18.338], [1.279, 1.887, 10.881], [6.703, 7.768, 15.253], [2.166, 5.38, 20.122], [5.144, 3.228, 15.156], [0.192, 0.846, 15.426], [8.731, 0.683, 15.136], [1.109, 3.384, 13.642], [10.34, 3.076, 18.372], [5.745, 9.849, 17.707], [6.653, 0.82, 12.412], [5.754, 9.354, 12.727], [0.674, 0.433, 11.941], [2.186, 1.828, 17.856]]}, "structure_after_r2SCAN": {"cell_angstrom": [10.5, 10.5, 29.0], "elements": "O O Si Si Si Si O Si O O O Si O O O O O O O O Si Si Si Si O O O O O O O Si O O O O O O Si O Si O O O Si Si Si Si O O Si Si Si O O O Si O O O O O O Si Si Si O O O O O O Hf O O O Hf O Hf O O Hf Hf O Hf O O O O Hf O Hf Hf O O O O O O O O O O O O O O O O Hf O O Hf Hf O Hf O O O O Hf Hf Hf O Hf Hf Hf Hf O O O O O O Hf O O O O Hf Hf O O Hf O Sc O Hg O Sc Hg O O O Hg Hg O Sc Sc O O O", "tags": "010000111110011101010010010000100010011011011011111011111011000100110000112111222221222122211122112221212111111212222112121212211211222112112121111111111111111111", "positions_angstrom": [[1.488, 1.186, 6.998], [3.544, 1.381, 10.063], [5.208, 3.607, 6.342], [2.001, 6.512, 8.563], [0.108, 1.765, 7.693], [2.524, 10.424, 6.772], [0.206, 5.891, 11.449], [6.516, 2.809, 14.624], [6.508, 1.145, 14.639], [8.148, 6.785, 14.44], [8.272, 4.736, 11.841], [10.142, 4.735, 7.993], [2.964, 9.984, 8.291], [7.086, 0.369, 10.502], [4.606, 9.549, 10.266], [2.103, 9.567, 14.304], [0.076, 7.246, 5.199], [10.084, 9.089, 13.334], [6.92, 10.474, 6.211], [4.31, 1.003, 12.638], [5.449, 0.636, 6.545], [6.545, 5.991, 6.484], [4.411, 5.804, 11.508], [3.738, 6.014, 6.207], [5.057, 3.62, 7.959], [6.764, 4.154, 10.055], [7.717, 6.801, 5.728], [5.443, 2.107, 5.866], [2.614, 6.814, 5.375], [1.752, 9.341, 5.841], [2.172, 7.094, 10.028], [5.653, 4.68, 9.022], [9.348, 0.839, 7.184], [1.266, 7.563, 7.567], [6.915, 8.294, 10.562], [9.539, 5.99, 7.172], [3.376, 6.123, 7.792], [4.678, 7.378, 11.68], [9.781, 10.178, 12.111], [9.103, 8.836, 6.314], [5.521, 8.686, 11.285], [0.215, 1.7, 9.264], [10.342, 3.314, 7.212], [0.012, 3.344, 11.649], [6.723, 4.043, 11.714], [9.23, 7.217, 6.128], [4.048, 2.108, 11.489], [2.915, 8.61, 18.195], [4.463, 5.26, 9.987], [9.393, 4.519, 9.451], [9.67, 4.654, 11.043], [4.172, 0.146, 9.17], [1.676, 6.573, 11.466], [8.55, 0.555, 12.694], [9.301, 9.425, 10.75], [1.719, 7.93, 12.328], [1.048, 8.513, 13.644], [7.96, 9.428, 8.408], [5.557, 2.648, 11.354], [7.054, 3.069, 13.114], [6.523, 4.466, 5.916], [3.907, 4.44, 5.78], [3.986, 0.092, 6.025], [7.846, 9.534, 10.006], [1.427, 7.761, 5.95], [8.323, 10.082, 6.982], [5.587, 5.074, 12.342], [2.876, 5.638, 12.083], [5.176, 6.732, 6.017], [1.083, 5.178, 8.603], [6.45, 5.825, 8.135], [5.37, 0.556, 8.164], [7.349, 1.676, 19.317], [3.908, 9.884, 18.403], [7.423, 4.499, 21.625], [1.773, 8.4, 19.304], [8.926, 9.616, 18.004], [9.186, 5.737, 19.793], [7.424, 8.28, 23.004], [0.429, 7.034, 21.422], [3.924, 4.505, 21.634], [5.674, 5.616, 21.908], [3.922, 8.283, 23.009], [9.149, 0.741, 19.727], [5.674, 0.372, 21.916], [0.424, 4.504, 21.634], [9.173, 1.734, 23.396], [1.95, 3.591, 15.25], [2.173, 1.739, 23.404], [3.923, 3.035, 23.028], [5.674, 1.736, 23.394], [1.063, 4.19, 16.956], [7.542, 6.912, 19.227], [3.278, 1.082, 15.388], [2.174, 9.432, 23.44], [2.174, 4.184, 23.447], [5.783, 5.894, 19.684], [0.614, 6.173, 17.478], [9.17, 4.18, 23.446], [0.426, 9.758, 21.624], [3.916, 1.786, 21.441], [6.979, 8.618, 18.266], [2.172, 6.989, 23.387], [4.068, 3.447, 18.914], [7.422, 1.782, 21.439], [7.309, 3.468, 18.71], [8.081, 6.108, 17.345], [9.349, 8.655, 16.384], [7.538, 0.586, 17.612], [3.779, 2.81, 16.316], [2.154, 8.928, 16.786], [3.912, 7.034, 21.423], [9.544, 6.772, 15.753], [0.426, 8.282, 23.008], [5.676, 9.427, 23.436], [2.174, 0.377, 21.921], [7.424, 9.754, 21.617], [9.316, 8.208, 19.324], [4.939, 1.537, 17.388], [3.922, 9.759, 21.624], [0.439, 6.921, 19.352], [0.424, 3.034, 23.028], [3.89, 1.487, 19.196], [9.175, 6.984, 23.376], [0.469, 1.583, 19.112], [9.174, 5.615, 21.908], [2.173, 5.622, 21.912], [3.902, 5.467, 19.014], [5.685, 0.714, 19.803], [5.677, 4.181, 23.446], [3.152, 4.811, 17.086], [2.122, 0.796, 19.85], [5.672, 6.987, 23.374], [0.425, 1.786, 21.441], [7.424, 3.032, 23.024], [0.22, 10.664, 17.78], [9.947, 4.675, 15.858], [9.172, 9.425, 23.434], [5.194, 9.225, 15.584], [8.442, 4.156, 17.262], [9.175, 0.371, 21.917], [0.832, 7.233, 14.697], [7.422, 7.028, 21.42], [1.574, 0.269, 16.102], [2.759, 2.974, 11.789], [4.133, 10.234, 14.093], [7.543, 3.316, 15.764], [2.634, 6.624, 15.833], [3.776, 7.23, 17.971], [1.284, 1.896, 10.796], [6.65, 8.009, 14.853], [2.074, 5.587, 19.786], [5.074, 3.428, 14.986], [0.132, 1.134, 15.191], [8.648, 0.895, 14.96], [0.973, 3.421, 13.48], [10.158, 3.246, 18.148], [5.697, 10.038, 17.38], [6.592, 0.939, 12.282], [5.764, 9.465, 12.715], [0.664, 0.466, 11.926], [2.019, 2.123, 17.567]]}, "run_times": ["melt and quench of 2 cells with the learned potential PET-MAD, 64 runs (162 atoms): 2,800 to 8,957 s each on 4 vCPUs (AMD EPYC, Intel Xeon).", "r²SCAN relaxation, 122 runs (162 atoms): 133 to 1,452 s each on 16 vCPUs (AMD EPYC, Intel Xeon).", "HSE06 single point, 2 runs (162 atoms): 422 to 810 s each on 16 vCPUs (AMD EPYC, Intel Xeon)."]}